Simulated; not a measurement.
{"formula": "Ag2Cu2Cl7", "space_group": "C2/m", "property": "magnetic ground state among collinear orders", "method": {"name": "r²SCAN+rVV10", "program": "dft", "known_error": "On oxides and halides that come out as metals without a U in our tests, it told rightly whether a magnet has a net moment or is an antiferromagnet in 25 of 44, and gave moments to 32 of 38 that have no magnetic order. Its competing phases and elements may have used any of our builds. Put on one zero, their energies agreed within 0.13 meV per atom in nine of ten, but about one magnetic run in fifty ended in another state."}, "notes": ["The moments are spins alone, and a site's is that within a sphere whose radius is about 0.4 of its atom's shortest bond.", "A label such as Cl2 counts that element's sites, in the structure's order.", "r²SCAN binds monovalent Cu in halides too weakly against divalent Cu and the metal, by 0.3 to 0.5 eV for each Cu atom in our tests against measurement. So it makes the real CuCl, CuBr and CuI unstable, and halides with less Cu too stable.", "Without a U, r²SCAN+rVV10 can turn an insulating oxide or halide with moments into a metal.", "r²SCAN+rVV10 can give a metal moments that are too large, or that the real one lacks, and can choose the wrong order."], "caution": "Some of these results are doubtful; see the notes after them.", "structure": {"cell": {"a": 7.359, "b": 11.379, "c": 6.332, "beta": 92.31}, "sites": [["Ag", "4g", 0, 0.3007, 0], ["Cu", "4i", 0.284, 0, 0.3711], ["Cl", "2c", 0, 0, 0.5], ["Cl", "4i", 0.4175, 0, 0.7351], ["Cl", "8j", 0.2444, 0.1872, 0.2448]], "relaxed_in": "r²SCAN+rVV10", "starting_structure": "a calculated one from the Alexandria database"}, "values": {"magnetic_order": "antiferromagnetic", "kind_of_order_is_decided_in_this_method": true, "net_moment_μB_per_formula_unit": 0.0, "site_moments_μB": {"Ag": [0.19, -0.19], "Cu": [0.46, -0.46], "Cl2": [0.13, -0.13], "Cl3": [0.15, -0.15, 0.09, -0.09]}, "list_of_orders": [{"order": "the ground state's order (spins opposed in none of the Cu–Cu pairs at 3.49 Å, none of the Ag–Cu pairs at 3.65 Å, half of the Ag–Ag pairs at 3.84 Å, none at 4.50 Å, all of the Cu–Cu pairs at 4.51 Å and half of the Ag–Cu pairs at 4.61 Å)", "energy_meV_per_magnetic_atom": -39}, {"order": "spins opposed in all of the Cu–Cu pairs at 3.49 Å, half of the Ag–Cu pairs at 3.65 Å, none of the Ag–Ag pairs at 3.84 Å, none at 4.50 Å, all of the Cu–Cu pairs at 4.51 Å and half of the Ag–Cu pairs at 4.61 Å", "energy_meV_per_magnetic_atom": -37}, {"order": "spins opposed in all of the Cu–Cu pairs at 3.49 Å, none of the Ag–Cu pairs at 3.65 Å, none of the Ag–Ag pairs at 3.84 Å, none at 4.50 Å, all of the Cu–Cu pairs at 4.51 Å and none of the Ag–Cu pairs at 4.61 Å", "energy_meV_per_magnetic_atom": -36}, {"order": "parallel spins (no moment on Cu)", "energy_meV_per_magnetic_atom": 0}]}, "ground_state": {"method": "r²SCAN+rVV10", "program": "dft", "energy_above_hull_meV_per_atom": 95}, "notes_on_the_results": {"notes": ["By their coarse meshes of k-points, the list's energies can be several meV off.", "Spins are parallel out to 3.51 Å, and opposed in all of the Cu–Cu pairs at 4.55 Å and in none at 5.78 Å. The spins form alternating (1 1 −2) layers, 2.9 Å apart. The pairs that Cl bridges at over 140° are Cu–Cl–Cu at 4.55 Å (180°), all opposed.", "This is the lowest state found from 23 collinear starts. The list's distances and energies, per Cu, are from rougher runs with fewer k-points, on the structure relaxed from parallel spins. With the two compared states relaxed and with the full k-points, this state lies 50 meV per Cu below parallel spins. The list leaves out further states, from −31 up.", "In its magnetic order, a distortion strains the crystal by up to 2.7% and shifts atoms by up to 0.07 Å, which is averaged out in the structure that is given."]}}